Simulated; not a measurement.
{"series": "CH2CF2*, on the clean faces of conductors", "what_changes": "the face", "about": "These values are gathered from the members' own records, and the series may have further members that aren't given here. A pair of members is compared in the methods that have both. The methods disagree on it if two put it in opposite orders, each by more than any stated margin, and it's otherwise too close to tell if one is within that margin. Signs are counted likewise. A percentage is null where the mean size is within the margin. Agreement between methods doesn't show that they're right.", "quantities": [{"quantity": "the energy of CH2CF2(g) → CH2CF2*, in eV", "methods_and_checks": ["Plane-wave PAW DFT. rev-vdW-DF2 made the structures and vibrations, from starts that learned potentials proposed, and r²SCAN+rVV10, optB88-vdW and RPBE are single points on those structures. optB88-vdW is close kin to rev-vdW-DF2, so their agreement shows little, and RPBE has no dispersion, so it binds large fragments too weakly. A star marks what is adsorbed. Each fragment is alone in its cell on a clean face, where a film that grows is crowded and rough. Energies are electronic, with no zero-point energy unless they say so. Against 9 binding energies of H, O and small molecules on Ru, Rh and Ir, derived from measurements, the mean absolute error was 0.33 eV (29% of the mean size) in rev-vdW-DF2, 0.49 (43%) in r²SCAN+rVV10, 0.33 (29%) in optB88-vdW and 0.29 (25%) in RPBE. In rev-vdW-DF2, all of them were too strong. RPBE's error is mostly that of NH₃ and two alkanes, which it binds too weakly or not at all. In rev-vdW-DF2, 7 differences between them of over 0.2 eV (0.61 on average) were 25% off, and 100% had the right sign. So rev-vdW-DF2 missed our pass mark (0.2 eV and 25%, with differences under 50% off and 85% right in sign). Trends between faces are barely tested. No measured case had a halogen, a precursor or a large ligand, or was on Mo or a compound."], "members": [{"member": "Ir(100)", "rev-vdW-DF2": -1.66, "r²SCAN+rVV10": -1.94, "optB88-vdW": -1.65, "RPBE": -0.8}, {"member": "Ir(111)", "rev-vdW-DF2": -1.44, "r²SCAN+rVV10": -1.72, "optB88-vdW": -1.45, "RPBE": -0.56}, {"member": "Rh(100)", "rev-vdW-DF2": -1.4, "r²SCAN+rVV10": -1.69, "optB88-vdW": -1.41, "RPBE": -0.55}], "agreement": {"margin": 0.05, "all methods but RPBE": {"on_each_member's_sign": {"agree": 3, "disagree": 0}, "on_each_pair's_order": {"agree": 2, "disagree": 0, "too_close_to_tell": 1}}, "all methods": {"on_each_member's_sign": {"agree": 3, "disagree": 0}, "on_each_pair's_order": {"agree": 2, "disagree": 0, "too_close_to_tell": 1}}, "r²SCAN+rVV10 against rev-vdW-DF2": {"on_each_member's_sign": {"agree": 3, "disagree": 0}, "on_each_pair's_order": {"agree": 2, "disagree": 0, "too_close_to_tell": 1}, "mean_difference": -0.283, "mean_absolute_difference_as_percent_of_the_mean_size": 18.9, "mean_absolute_difference_in_changes_between_members_as_percent_of_their_mean_size": 3.8}, "optB88-vdW against rev-vdW-DF2": {"on_each_member's_sign": {"agree": 3, "disagree": 0}, "on_each_pair's_order": {"agree": 2, "disagree": 0, "too_close_to_tell": 1}, "mean_difference": -0.00333, "mean_absolute_difference_as_percent_of_the_mean_size": 0.7, "mean_absolute_difference_in_changes_between_members_as_percent_of_their_mean_size": 7.7}, "RPBE against rev-vdW-DF2": {"on_each_member's_sign": {"agree": 3, "disagree": 0}, "on_each_pair's_order": {"agree": 2, "disagree": 0, "too_close_to_tell": 1}, "mean_difference": 0.863, "mean_absolute_difference_as_percent_of_the_mean_size": 57.6, "mean_absolute_difference_in_changes_between_members_as_percent_of_their_mean_size": 11.5}}}]}